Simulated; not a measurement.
{"formula": "Sc5Rh2", "space_group": "C2/c", "property": "magnetic ground state among collinear orders", "method": {"name": "r²SCAN", "program": "dft", "known_error": "On metals with no moment on V to Ni or in an f shell in our tests, it told rightly whether a magnet has a net moment or is an antiferromagnet in 4 of 7, gave moments to 7 of 18 that have no magnetic order, and made weak magnets' moments several times too large. Its competing phases and elements may have used any of our builds. Put on one zero, their energies agreed within 0.13 meV per atom in nine of ten, but about one magnetic run in fifty ended in another state."}, "structure": {"cell": {"a": 14.726, "b": 6.079, "c": 6.641, "beta": 96.7}, "sites": [["Sc", "4e", 0, 0.0712, 0.25], ["Sc", "8f", 0.0926, 0.3719, 0.92], ["Sc", "8f", 0.222, 0.0608, 0.3135], ["Rh", "8f", 0.1103, 0.2192, 0.5659]], "relaxed_in": "r²SCAN", "starting_structure": "a calculated one from the Alexandria database"}, "values": {"magnetic_order": "none", "kind_of_order_is_decided_in_this_method": true, "net_moment_μB_per_formula_unit": 0.0}, "ground_state": {"method": "r²SCAN", "program": "dft", "energy_above_hull_meV_per_atom": 19}, "notes_on_the_results": {"notes": ["No lower state came from starting with parallel or opposed spins."]}}